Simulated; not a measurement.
{"formula": "Zr2PdSi2", "space_group": "C2/m", "property": "optical response and colour of a metal", "method": {"name": "r²SCAN", "program": "dft", "known_error": "In our tests on 21 metals, its reflectance near 633 nm missed the measured one by 4 percentage points in the median, but by 19 to 28 in copper, TiN and AuAl₂, and in an earlier test by 38 in VN."}, "notes": ["The spectrum is that of independent particles, without local fields or spin–orbit coupling. The free electrons' damping isn't calculated, but taken as 0.1 eV. The transitions between bands are smeared by 0.1 eV, and their lifetimes, which would smooth peaks and dips, are left out.", "A reflectance is a flat surface's at normal incidence, and the colour is that of its mirror reflection in daylight. They and ε are means over polarisations. The film is free-standing and has that mean ε, and the sunlight is AM1.5G. The sphere is far smaller than the wavelength, and a value for a range is a mean over photon energy.", "The lowest plasmon is taken as the first energy at which ε₁ rises through zero with an ε₂ under 2, or under 5 if that zero is sharp. The strongest peak of energy loss can lie far higher. Over 8 eV ε₁ often grazes zero, so the plasmon can be many eV wide, and another zero could have counted. Its energy hasn't been tested against measurement."], "values": {"unscreened_plasma_energy_of_free_electrons_eV": 2.79, "least_unscreened_plasma_energy_over_polarisations_eV": 2.43, "polarisation_of_plasmon_and_onset": "in the direction in which the crystal conducts best", "lowest_plasmon_eV": 17.5, "interband_onset_eV": null, "reflectance_percent": {"450 nm": 45, "550 nm": 50, "633 nm": 52, "650 nm": 52}, "permittivity_at_633_nm": {"ε1": 3.2, "ε2": 21}, "interband_ε2": {"0.5 eV": 62, "0.75 eV": 37, "1 eV": 27, "1.25 eV": 27, "1.5 eV": 25, "2 eV": 21, "3 eV": 13, "5 eV": 10}, "colour_CIELAB": {"L*": 76, "a*": 0, "b*": 5, "C*": 5}, "sunlight_absorbed_by_an_opaque_piece_percent": 47, "daylight_through_a_10_nm_film_percent": 25, "width_of_hyperbolic_range_eV": 0.0, "absorption_of_a_small_sphere_in_water_um2_per_um3": {"400 to 700 nm": 14, "700 to 1350 nm": 4.9}, "mean_interband_ε2_from_800_to_2500_nm": 33}, "structure": {"cell": {"a": 10.291, "b": 3.942, "c": 9.557, "beta": 118.23}, "sites": [["Zr", "4i", 0.0102, 0, 0.1831], ["Zr", "4i", 0.1904, 0, 0.601], ["Pd", "4i", 0.2806, 0, 0.1349], ["Si", "4i", 0.3699, 0, 0.932], ["Si", "4i", 0.478, 0, 0.6132]], "relaxed_in": "r²SCAN", "starting_structure": "a calculated one from the Alexandria database"}, "ground_state": {"method": "r²SCAN", "program": "dft", "energy_above_hull_meV_per_atom": 34, "magnetic_order": "none"}, "notes_on_the_results": {"notes": ["The free electrons' plasma energy is 2.79 eV (3.0 at 20° from a, 2.9 along b and 2.4 at 49° from c). The plasmon is given for light polarised in the direction in which the crystal conducts best. That polarisation's ε₁ first rises through zero at 0.36 eV, but with an ε₂ of 74 that is too damped to count as a plasmon. The lowest zero that is sharp, or has little loss, is the plasmon at 17.50 eV.", "Up to 8 eV, the mean ε₂ of the transitions between bands has a local peak of 62 at 0.5 eV. For light polarised in the direction in which the crystal conducts best, the ε₂ of the transitions between bands is already over 1 at 0.3 eV, the lowest energy that is looked at, so no onset is given. A clear window, in which it stays under 1 just above the plasmon, is looked for only where the plasmon lies under 5 eV.", "At 633 nm, depending on the polarisation, the reflectance runs from 48 to 55%, a contrast of 8 points by the unrounded values.", "The absorption of a small sphere of it in water has no strong, clear peak between 0.5 and 5 eV, but rises to 43 μm² per μm³ by 5 eV. The sphere's plasmon needs ε₁ near −3.5 and a small ε₂.", "From 5.34 eV to 6.88 eV, ε₁ is negative for one polarisation and positive for another, and that is the widest of several such stretches. But to count as hyperbolic it has to be larger in size than ε₂ in both, and no such range is 0.05 eV wide. Within that stretch it comes nearest at 5.56 eV, where ε is −1.5 + 10i nearly perpendicular to the ab plane and 2.5 + 9.2i at 8° from a."]}, "run_times": {"this_property": ["r²SCAN single point with independent-particle optics (10 atoms, 432 k-points, 216-point k-mesh for the optics, 132 bands, k·p interpolation between the k-points): 43 s on 16 vCPUs (AMD EPYC)."]}}